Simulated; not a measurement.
{"formula": "Cs3Cd2Cl7", "space_group": "I4/mmm", "property": "Bader charges", "method": {"name": "r²SCAN+rVV10, with Bader's analysis of the density", "program": "our DFT code", "known_error": "In our tests on over 100 crystals, our DFT code's and VASP's mean charges of an element differed by 0.01 e in the median, and by about 0.3 e at most, in perchlorates, where our DFT code's match a calculation with all the electrons."}, "notes": ["A Bader charge is not an oxidation state: in a salt it's usually smaller, and in an alloy it also counts how the atoms share the space.", "Our own script averages the atoms' charges, and gives any maximum of the density on a bond between two like atoms of a non-metal or metalloid to those atoms.", "The remaining notes are on the crystal's structure and ground state.", "The gap of a halide in r²SCAN+rVV10 is typically 25 to 35% too narrow, by our tests."], "structure": {"cell": {"a": 5.228, "c": 27.181}, "sites": [["Cs", "2a", 0, 0, 0], ["Cs", "4e", 0, 0, 0.1815], ["Cd", "4e", 0, 0, 0.4027], ["Cl", "2b", 0, 0, 0.5], ["Cl", "4e", 0, 0, 0.3079], ["Cl", "8g", 0, 0.5, 0.0936]], "relaxed_in": "r²SCAN+rVV10", "starting_structure": "a calculated one, made by putting other elements into a structure from the Materials Project or the Crystallography Open Database and relaxing it with the learned potential PET-OMat"}, "values": {"mean_charges_e": {"Cs": 0.87, "Cd": 1.23, "Cl": -0.73}, "mean_basin_volumes_Å3": {"Cs": 37.5, "Cd": 15.4, "Cl": 31.3}}, "ground_state": {"method": "r²SCAN+rVV10", "program": "our DFT code", "energy_above_hull_meV_per_atom": 0, "magnetic_order": "none"}, "notes_on_the_results": {"notes": ["The basins leave out 2% of the cell, where the density is under 0.001 electrons per bohr³."]}, "run_times": {"this_property": ["Our DFT code, r²SCAN+rVV10 single point with Bader charges (12 atoms, 100 k-points): 33 s on 4 vCPUs (Intel Xeon)."]}}